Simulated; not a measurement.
{"formula": "RbBa2PaS5", "space_group": "Immm", "property": "spin–orbit splittings at the band edges", "method": {"name": "r²SCAN with spin–orbit coupling", "program": "dft", "known_error": "In our tests on 11 semiconductors with no atom heavier than tellurium, r²SCAN's split-off energies were typically 5% under the measured ones (in Carrier and Wei, arXiv:cond-mat/0403409), while its gaps are usually too narrow, and its spin splittings have had only one test against measurement (Sakano et al., arXiv:1205.3005)."}, "notes": ["The bands, and so the gap, were made self-consistent with spin–orbit coupling, with no atom moved.", "The crystal has an inversion, which with time reversal keeps every level twofold, so no band's spins are split.", "Coordinates of k are in the reciprocal axes of the conventional cell.", "The remaining notes are on the crystal's structure and ground state.", "Few compounds of Pa have been made, so a missing competing phase is likelier than usual.", "The gap in r²SCAN+rVV10 is typically 20 to 30% too narrow, by our tests.", "With spin–orbit coupling a gap in r²SCAN+rVV10 is usually too narrow, so it needn't be nearer the real one than the gap without."], "structure": {"cell": {"a": 5.177, "b": 7.603, "c": 14.829}, "sites": [["Rb", "2a", 0, 0, 0], ["Ba", "4j", 0.5, 0, 0.2876], ["Pa", "2c", 0.5, 0.5, 0], ["S", "2d", 0.5, 0, 0.5], ["S", "8l", 0, 0.2329, 0.3686]], "relaxed_in": "r²SCAN+rVV10", "starting_structure": "a calculated one from the Alexandria database"}, "values": {"r²SCAN_gap_without_the_coupling_eV": 1.8, "r²SCAN_gap_with_the_coupling_eV": 1.63, "valence_top_at": "zone-boundary point k = (0, 0, 1)", "conduction_bottom_at": "zone-boundary point k = (0.5, 0, 0.5)", "valence_spin_splitting_meV": 0, "valence_spin_splitting_coefficient_α_eV_Å": 0, "conduction_spin_splitting_meV": 0, "conduction_spin_splitting_coefficient_α_eV_Å": 0}, "ground_state": {"method": "r²SCAN+rVV10", "program": "dft", "energy_above_hull_meV_per_atom": 17, "magnetic_order": "none"}, "notes_on_the_results": {"notes": ["Without the coupling, neither edge is a threefold level that lies clear of the other bands, so no split-off energy is given."]}, "run_times": {"this_property": ["r²SCAN single point, 2 runs (9 atoms): 15 s (45 k-points) and 25 s (135 k-points) on 4 vCPUs (Intel Xeon).", "r²SCAN single point with band energies, 3 runs (9 atoms, 45 k-points): from 17 s (bands at 15 k-points) to 22 s (bands at 44 k-points) on 4 vCPUs (Intel Xeon), summing to 59 s.", "r²SCAN+SOC single point with band energies (9 atoms, 45 k-points, with a search for the band edges over many further k-points): 9 s on 16 vCPUs (Intel Xeon).", "Together these used 9.0 vCPU-minutes."]}}